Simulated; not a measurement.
{"formula": "Li3TaO4", "space_group": "C2/c", "property": "Seebeck coefficient against doping and temperature", "of": {"carriers": "holes"}, "method": {"name": "Boltzmann equation at a constant relaxation time, on r²SCAN's bands with spin–orbit coupling", "program": "The DFT code and BoltzTraP2 26.3.1", "known_error": "In our only tests with gaps over 1 eV in r²SCAN, on three oxides and TiCoSb, whose gaps reach 2.2 eV, it fell short of all 14 measured coefficients, typically by a third. Our checks add no k-points between the lines that a note describes, so a value can occasionally be off by several times what they show, above all where many bands cross near an edge, as in a supercell."}, "notes": ["Each mass is that of one parabolic band with as many holes and the same conductivity or Seebeck coefficient.", "The values without an axis are for grains of all orientations side by side. In so low a symmetry the axes are the conductivity's principal ones, which are found anew at each doping and temperature.", "While one sign of carrier conducts, the coefficient depends on how the relaxation time changes with energy, and not on its length. The second set of values has scattering in proportion to the density of states, which in doped crystals missed measurements by more, nearly always falling short, and sometimes had the wrong sign.", "Doping only moves the Fermi level in the static crystal's bands, which is crude at 10²¹ per cm³. Phonon drag and polarons are left out, and whether the crystal can be so doped or so heated isn't calculated.", "The remaining notes are on the crystal's structure and ground state.", "In a wide-gap oxide of Ti, V, Nb, Ta, Mo or W, the gap in r²SCAN is typically 0 to 15% below the measured edge of absorption, by our tests."], "caution": "Some of these results are doubtful; see the notes after them.", "structure": {"cell": {"a": 8.478, "b": 8.494, "c": 9.28, "beta": 117.06}, "sites": [["Li", "8f", 0.0413, 0.1023, 0.1251], ["Li", "8f", 0.1809, 0.3767, 0.3637], ["Li", "8f", 0.1869, 0.1186, 0.8862], ["Ta", "8f", 0.0796, 0.3583, 0.6248], ["O", "8f", 0.0578, 0.3904, 0.1126], ["O", "8f", 0.0606, 0.1372, 0.6179], ["O", "8f", 0.1657, 0.3762, 0.8625], ["O", "8f", 0.1956, 0.1249, 0.3678]], "relaxed_in": "r²SCAN", "starting_structure": "a measured one from the Crystallography Open Database"}, "values": {"net_doping_per_cm3": [1e+18, 1e+19, 1e+20, 1e+21], "seebeck_coefficient_microvolt_per_K": {"300 K": [759, 560, 364, 178], "600 K": [851, 653, 455, 260], "900 K": [896, 698, 499, 302]}, "seebeck_coefficient_with_scattering_by_density_of_states_microvolt_per_K": {"300 K": [682, 484, 288, 109], "600 K": [793, 595, 397, 207], "900 K": [854, 656, 458, 264]}, "seebeck_coefficient_by_axis_microvolt_per_K": {"best conducting": {"300 K": [744, 545, 349, 165], "600 K": [844, 645, 448, 255], "900 K": [894, 695, 497, 301]}, "second": {"300 K": [758, 559, 362, 175], "600 K": [null, null, null, 278], "900 K": [910, 711, 513, 315]}, "third": {"300 K": [785, 587, 390, 201], "600 K": [null, null, null, 249], "900 K": [883, 685, 486, 289]}}, "conductivity_over_relaxation_time_1e18_per_ohm_m_s": {"300 K": [0.0057, 0.057, 0.56, 4.7], "600 K": [0.0034, 0.034, 0.34, 3.2], "900 K": [0.0026, 0.026, 0.26, 2.5]}, "conductivity_over_relaxation_time_by_axis_1e18_per_ohm_m_s": {"best conducting": {"300 K": [0.0072, 0.072, 0.7, 5.8], "600 K": [0.0039, 0.039, 0.39, 3.7], "900 K": [0.003, 0.03, 0.3, 2.9]}, "second": {"300 K": [0.0055, 0.055, 0.53, 4.4], "600 K": [0.0032, 0.032, 0.32, 3.1], "900 K": [0.0026, 0.026, 0.26, 2.6]}, "third": {"300 K": [0.0044, 0.044, 0.43, 4.0], "600 K": [0.0032, 0.032, 0.32, 2.9], "900 K": [0.0023, 0.023, 0.23, 2.2]}}, "fermi_level_below_the_valence_band_top_eV": {"300 K": [-0.17, -0.11, -0.05, 0.02], "600 K": [-0.41, -0.29, -0.17, -0.04], "900 K": [-0.66, -0.48, -0.3, -0.12]}, "conductivity_mass_in_electron_masses": {"300 K": [5.0, 5.0, 5.1, 6.0], "600 K": [8.2, 8.2, 8.3, 8.8], "900 K": [11, 11, 11, 11]}, "seebeck_mass_in_electron_masses": {"300 K": [7.8, 7.8, 7.8, 7.9], "600 K": [8.0, 8.0, 8.0, 8.0], "900 K": [7.5, 7.5, 7.5, 7.5]}, "highest_power_factor_over_relaxation_time_1e10_W_per_m_K2_s": {"300 K": 15, "600 K": 22, "900 K": 23}, "doping_at_that_power_factor_per_cm3": {"300 K": 1e+21, "600 K": 1e+21, "900 K": 1e+21}, "seebeck_coefficient_at_that_power_factor_microvolt_per_K": {"300 K": 178, "600 K": 260, "900 K": 302}, "gap_of_these_bands_eV": 5.1}, "ground_state": {"method": "r²SCAN", "program": "dft", "energy_above_hull_meV_per_atom": 0, "magnetic_order": "none"}, "notes_on_the_results": {"notes": ["The bands have a gap of 5.10 eV, against a gap of 5.15 eV without spin–orbit coupling.", "Within 0.3 eV of their top, the valence bands have maxima at a point near k = (0.36, 0.33, 0.29) (4 valleys), at a point near k = (0, 0.36, 0.5) (2 valleys, 0.06 eV lower), at Γ (one valley, shared by 2 bands, 0.10 eV lower), at Γ (one valley, 0.14 eV lower) and further off at other points. Here k is in the reciprocal axes of the conventional cell. Valleys with a barrier of under 15 meV between them count as one. Where two bands cross, the interpolation can make the crossing look like a valley.", "The sums count the calculated bands' states within 1.2 eV of the band edges, with BoltzTraP2's limit on the Fermi function's argument (fd._FD_XMAX) set to 60. For the second set, our script finds the mean squared velocity at each energy in bins of 0.005 meV, on up to eight randomly shifted k-meshes.", "BoltzTraP2 interpolated the bands from 495 k-points that symmetry leaves distinct, and misses further points near the edges by about 2 meV. The crystal's lattice planes lie up to 8.3 Å apart, so each k-point near a band edge was put on a line of 16 across the zone, at right angles to those planes. As a check, the sums were repeated with lines of half as many, and with a Fourier series that is smoother from one line to the next, each time with other random shifts. That changes the given tables of Seebeck coefficients and conductivities by 5% or less, with a coefficient's size taken as at least 86 μV/K and at most 500. Any that it changes by over 5%, or doesn't give, is null, as is an axis's coefficient wherever its conductivity is. So is any mass or power factor that rests on one, or itself changes by over 10%, or whose best doping isn't settled.", "The highest power factor is sought among the dopings of 10¹⁷ to 10²¹ per cm³ that give the coefficient the carriers' own sign, and leave the Fermi level within 0.5 eV of the gap. At 300, 600 and 900 K it is still rising at one of those limits."]}, "run_times": {"this_property": ["r²SCAN+SOC single point with band energies, 4 runs (32 atoms, 32 k-points): from 33 s (bands at 47 k-points) to 3.0 min (bands at 200 k-points) on 16 vCPUs, summing to 5.8 min.", "BoltzTraP2, band interpolation and Boltzmann transport, 3 runs (32 atoms, 30 bands): from 41 s to 55 s (both of those: 495 irreducible k-points) on 4 vCPUs (Intel Xeon), summing to 2.4 min.", "BoltzTraP2, band interpolation and search for valleys (32 atoms, 30 bands, 102 irreducible k-points): 3 s on 4 vCPUs (AMD EPYC).", "Together these used 1.7 vCPU-hours."]}}